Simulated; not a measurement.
{"formula": "K2V3Br8", "space_group": "C2/m", "property": "a calculation that gave no result", "of": {"calculation": "magnetocrystalline anisotropy", "settings": {"functional": "r2SCAN", "self-consistent": false}}, "method": {"name": "magnetocrystalline anisotropy, for the crystal as relaxed in r²SCAN+U+rVV10 (U = 1 eV on V)", "program": "dft"}, "notes": ["The remaining notes are on the crystal's structure and ground state.", "In our tests on five chlorides and bromides, the gap in r²SCAN with a U was up to 1.5 eV too narrow.", "r²SCAN+U+rVV10 can choose the wrong magnetic order, or give one to a crystal that really has none."], "caution": "The crystal's structure or ground state is in some doubt; see the notes after the results.", "structure": {"cell": {"a": 15.612, "b": 7.746, "c": 6.791, "beta": 107.12}, "sites": [["K", "4i", 0.2588, 0, 0.8293], ["V", "2a", 0, 0, 0], ["V", "4h", 0, 0.2543, 0.5], ["Br", "4i", 0.0987, 0, 0.3962], ["Br", "4i", 0.3941, 0, 0.5604], ["Br", "8j", 0.0972, 0.2398, 0.8922]], "relaxed_in": "r²SCAN+U+rVV10 (U = 1 eV on V)", "starting_structure": "a calculated one from the Alexandria database"}, "ground_state": {"method": "r²SCAN+U+rVV10", "program": "dft", "energy_above_hull_meV_per_atom": 41, "magnetic_order": "ferrimagnetic", "kind_of_order_is_decided_in_this_method": false}, "notes_on_the_results": {"notes": ["The anisotropy is not settled, since the spins' response to spin–orbit coupling comes out unstable. An unstable response may be the method's fault, or the calculated collinear order may be no minimum.", "The remaining notes are on the crystal's structure and ground state.", "In its magnetic order, a distortion shifts atoms by up to 0.01 Å, which is averaged out in the structure that is given."]}, "run_times": {"this_calculation": ["r²SCAN single point with force-theorem magnetic anisotropy, stopped by an error, 3 runs (13 atoms, 30 k-points, spin-polarised): 76 s to 2.3 min each on 16 vCPUs (Intel Xeon), summing to 5.4 min."]}}